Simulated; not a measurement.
{"formula": "AcSF", "space_group": "P4/nmm", "property": "point defect", "of": {"defect": "S vacancy"}, "method": {"name": "HSE06 supercell at one k-point, with the atoms held where r²SCAN left them after a search in PBEsol, and corrected for its size", "program": "VASP 6.6.1, with our DFT code for the band gap and the permittivities, and pydefect 0.10.1 for the correction", "known_error": "Seven anion vacancies' levels were 0.5 eV from measured ones on average."}, "notes": ["Charges from +2 to 0 were calculated, in a supercell of 48 atoms whose images lie 11.0 Å apart. There, at one mean-value k-point, away from Γ, VASP relaxed six defect structures with PBEsol, and then, with r²SCAN, the best at each charge that the defect held. A relaxation stops, often at its first step in the second functional, once it is predicted to gain under 4 meV more in the first or 8 meV in the second, and that gain is counted. One that runs out of steps may have up to 50 meV left. The size correction (after Kumagai and Oba) uses a static permittivity of 15.4 to 15.9 by axis.", "The remaining notes are on the crystal's structure and ground state.", "The gap in r²SCAN is typically 20 to 30% too narrow, by our tests."], "caution": "Some of these results are doubtful; see the notes after them.", "structure": {"origin_choice": 2, "cell": {"a": 4.218, "c": 7.1}, "sites": [["Ac", "2c", 0.25, 0.25, 0.2299], ["S", "2c", 0.25, 0.25, 0.6566], ["F", "2a", 0.75, 0.25, 0]], "relaxed_in": "r²SCAN", "starting_structure": "a guess, made by putting other elements into another crystal's structure, and relaxing or resizing it with learned potentials"}, "values": {"host_band_gap_eV": 2.92, "stable_charges": [2, 1, 0], "further_charges_may_be_stable": true, "transition_levels": [{"charges": "+2/+1", "above_valence_band_eV": 2.53, "below_conduction_band_eV": 0.39}, {"charges": "+1/0", "above_valence_band_eV": null, "below_conduction_band_eV": null}]}, "ground_state": {"method": "r²SCAN", "program": "our DFT code", "energy_above_hull_meV_per_atom": 0, "magnetic_order": "none"}, "notes_on_the_results": {"notes": ["VASP then ran HSE06 on three of the defect's structures and on the perfect cell, with the atoms held. Those are the states that were stable in r²SCAN or might become so, and the hybrid hasn't tested any other charge. The valence-band top is the perfect cell's highest level, moved by r²SCAN's step from its k-point to the true top, and the gap of 2.9 eV is HSE06's by our DFT code. These values leave out spin–orbit coupling, which narrows the ground state's gap by 0.07 eV.", "As the Fermi level rises through the gap, the defect's charge goes from +2 to +1, then 0. (+2/+1) lies 2.53 eV above the valence-band top and 0.39 eV below the conduction-band bottom. (+1/0) isn't settled: at a charge of 0, a further electron may well be held like the one before it, but this method can't show by how much. It isn't known whether the defect can turn negative.", "Counting from the valence-band top, the study from r²SCAN's energies, in the same gap, has (+2/+1) at 2.46 eV; (+1/0) not settled.", "At a charge of +2, its 5 nearest Ac (at first 3.03 to 3.09 Å away) move about 0.15 Å outwards, and its 4 nearest F (at first 3.22 Å away) move about 0.3 Å inwards. At a charge of +1, with one unpaired electron and 77% of the atoms' spin on five Ac, its 5 nearest Ac (at first 3.03 to 3.09 Å away) move about 0.05 Å outwards, and its 4 nearest F (at first 3.22 Å away) move about 0.15 Å inwards.", "These further numbers aren't settled. By HSE06's own states, at +2, +1 and 0, (+1/0) lies 0.33 eV inside the conduction band.", "HSE06 often makes so wide a gap too narrow, by a few tenths of an eV or, in the widest, by over 2 eV, so levels may lie further from one edge or both than is given, and one just inside the true gap may be missed."]}, "run_times": {"this_property": ["Our DFT code, r²SCAN single point (6 atoms, 64 k-points): 4 s on 4 vCPUs (Intel Xeon).", "Our DFT code, HSE06 single point with band energies (6 atoms, 64 k-points, bands at 1 k-point): 24 s on 16 vCPUs (AMD EPYC).", "Our DFT code, r²SCAN single point with band energies (6 atoms, 144 k-points, bands at 4 k-points): 7 s on 4 vCPUs (Intel Xeon).", "Our DFT code, r²SCAN DFPT Γ-point phonons, permittivity and Born charges with their ground state (6 atoms, 128 k-points, 128-point k-mesh for the field's response in a reduced basis, 864-point k-mesh for the sum of the electric susceptibility): 65 s on 16 vCPUs (Intel Xeon).", "pydefect, finite-size charge corrections, 8 runs: 1 to 3 s each on 4 vCPUs (AMD EPYC), summing to 17 s.", "Its runs, timed or not, include those on the perfect crystal, and the semilocal search for the defect's structures."]}}